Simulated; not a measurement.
{"formula": "NiHfAsO6", "space_group": "P4_2nm", "property": "relaxed structure and formation energy", "method": {"name": "r²SCAN+U (U = 2.4 eV on Ni)", "program": "dft", "known_error": "On oxides and halides with a U in our tests, it missed measured formation enthalpies by 0.03 eV per atom and volumes by 1% on average. Its competing phases and elements may have used any of our builds. Put on one zero, their energies agreed within 0.13 meV per atom in nine of ten, but about one magnetic run in fifty ended in another state."}, "notes": ["A learned potential took the relaxation's first steps, and DFT finished it. No distortion of lower symmetry was looked for, except any that an order of spins or orbitals brings, so the crystal may be unstable against one.", "The values with spin–orbit coupling rest on a further run, with no atom moved and the spins started along c. All the others leave it out.", "The hull is built from a list of measured and predicted phases of these elements, in the same method. Most of those were relaxed by a learned potential and then loosely by DFT, which in a few left the potential's cell as it was.", "The energies of the metals with a U, and of O₂, F₂ and Cl₂, each have a shift that is fitted to measured formation enthalpies.", "A label such as O1 counts that element's sites, in the structure's order.", "Our list of phases has no other structure of this formula, so none was compared.", "In our tests on oxides, the gap in r²SCAN with a U missed measured ones by 0.5 eV on average, and was about as often too wide as too narrow.", "r²SCAN+U can choose the wrong magnetic order, or give one to a crystal that really has none."], "caution": "Some of these results are doubtful; see the notes after them.", "structure": {"cell": {"a": 4.616, "c": 8.863}, "sites": [["Ni", "2a", 0, 0, 0], ["Hf", "2a", 0, 0, 0.3298], ["As", "2a", 0, 0, 0.666], ["O", "4c", 0.1794, 0.1794, 0.8268], ["O", "4c", 0.1896, 0.1896, 0.5178], ["O", "4c", 0.2139, 0.2139, 0.1658]], "relaxed_in": "r²SCAN+U (U = 2.4 eV on Ni)", "before_relaxation": {"source": "a calculated one from the Alexandria database", "space_group": "P4_2nm", "cell": {"a": 4.676, "c": 9.098}, "sites": [["Ni", "2a", 0, 0, 0], ["Hf", "2a", 0, 0, 0.3286], ["As", "2a", 0, 0, 0.6662], ["O", "4c", 0.1853, 0.1853, 0.8189], ["O", "4c", 0.1867, 0.1867, 0.5146], ["O", "4c", 0.2179, 0.2179, 0.1688]]}}, "values": {"formation_energy_eV_per_atom": -2.016, "energy_above_hull_meV_per_atom": 156, "band_gap_eV": 0.07, "gap_is_direct": false, "least_direct_gap_eV": 0.28, "density_g_per_cm3": 7.18, "volume_Å3_per_atom": 10.49, "magnetic_order": "ferromagnetic", "kind_of_order_is_decided_in_this_method": false, "net_moment_μB_per_formula_unit": 1.0, "formation_energy_with_spin_orbit_eV_per_atom": -2.015, "band_gap_with_spin_orbit_eV": 0.07, "dimensions_of_bonding": 3, "is_polar": true, "nearest_neighbours_Å": {"As–O": 1.8, "Ni–O": 1.93, "Hf–O": 2.02}, "neighbours": {"Ni": "6 O (2 at 1.93 and 4 at 2.03 Å) [NiO₆ octahedron, angles 75 to 99°]", "Hf": "6 O (2 at 2.02, 2 at 2.08 and 2 at 2.09 Å) [HfO₆ octahedron, angles 73 to 100°]", "As": "6 O (2 at 1.80, 2 at 1.84 and 2 at 1.87 Å) [AsO₆ octahedron, angles 79 to 97°]", "O1": "1 As at 1.84 Å, 1 Ni at 1.93 Å and 1 Hf at 2.09 Å", "O2": "1 As at 1.80 Å, 1 Ni at 2.03 Å and 1 Hf at 2.08 Å", "O3": "1 As at 1.87 Å, 1 Hf at 2.02 Å and 1 Ni at 2.03 Å"}, "shortest_distances_of_other_pairs_Å": {"Ni–Hf": 2.92}, "lowest_mixture_of_other_formulas": [{"formula": "Ni3(AsO4)2", "space_group": "Cmce", "share_of_atoms": 0.481, "formation_energy_eV_per_atom": -1.414, "structure_is_from": "the Materials Project"}, {"formula": "Hf2O(AsO4)2", "space_group": "C2/m", "share_of_atoms": 0.241, "formation_energy_eV_per_atom": -2.595, "structure_is_by_analogy": true}, {"formula": "HfO2", "space_group": "P2_1/c", "share_of_atoms": 0.222, "formation_energy_eV_per_atom": -3.9, "structure_is_from": "the Materials Project"}, {"formula": "O2", "share_of_atoms": 0.056}], "energy_above_that_mixture_meV_per_atom": 156}, "notes_on_the_results": {"notes": ["Through its 6 O, Ni shares edges with 1 Hf and 1 As, and corners with 4 Hf and 4 As. Through its 6 O, Hf shares edges with 1 Ni and 1 As, and corners with 4 Ni and 4 As. Through its 6 O, As shares edges with 1 Ni and 1 Hf, and corners with 4 Ni and 4 Hf.", "The formation energy is relative to Ni's fitted energy, hcp Hf, black As (not its usual form) and O₂'s fitted energy.", "The magnetic order is undecided, since the lowest states are too close to rank with confidence.", "A distortion to a lower symmetry strains the crystal by up to 1.1% and shifts atoms by up to 0.07 Å, which is averaged out in the structure that is given. Before that averaging, Ni has 6 O at 1.90 to 2.12 Å.", "Occupations of the d shells' natural orbitals, out of 1 for each spin, with U = 2.4 eV on Ni: Ni, majority 1.00 × 2, 0.99 × 2, 0.70 and minority 1.00 × 2, 0.99, 0.29, 0.19.", "The electrons with a U may settle in several states, and this is the lowest that a search found in this cell.", "The band gap is indirect, from Γ to a point near k = (0.2, 0.19, 0.33). Both edges of the gap belong to the majority spin. The least direct gap within one spin lies at a point near k = (0.13, 0.11, 0.03). Here k is in the reciprocal axes of the conventional cell.", "Spin–orbit coupling changes the gap by at most a third, and on average narrows the direct gaps by under a third of the least one, so the bands are taken not to be inverted by it."]}, "run_times": {"relaxation_and_ground_state": ["The learned potential PET-OMat, first guess at the structure, which DFT may not use (18 atoms): 8 s on 4 vCPUs (Intel Xeon).", "r²SCAN+U single point, 9 runs: from 16 s (18 atoms, 150 k-points, light settings) to 39 s (18 atoms, 48 k-points, spin-polarised) on 4 vCPUs (AMD EPYC), summing to 4.1 min.", "r²SCAN+U single point, 13 runs (spin-polarised): from 17 s (18 atoms, 150 k-points, light settings) to 2.2 min (36 atoms, 108 k-points) on 16 vCPUs, summing to 11 min.", "r²SCAN+U search for the lowest filling of the orbitals, 3 runs (spin-polarised, light settings): from 46 s (36 atoms, 8 k-points) to 2.9 min (18 atoms, 18 k-points) on 4 vCPUs (AMD EPYC), summing to 4.8 min.", "r²SCAN+U relaxation, 10 runs (spin-polarised): from 27 s (18 atoms, 192 k-points, 7 steps) to 4.4 min (36 atoms, 270 k-points, 2 steps) on 16 vCPUs (AMD EPYC), summing to 24 min.", "r²SCAN+U single point with band energies, 4 runs (18 atoms, spin-polarised): from 60 s (486 k-points, bands at 15 k-points) to 1.9 min (486 k-points, bands at 345 k-points) on 16 vCPUs, summing to 5.6 min.", "r²SCAN+U+SOC single point with band energies, 2 runs (18 atoms, 144 k-points): 74 s (bands at 23 k-points) and 79 s (with a search for the band edges over many further k-points) on 16 vCPUs (AMD EPYC).", "Together these used 12 vCPU-hours."]}}